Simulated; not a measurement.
{"formula": "BaLaAgSe2S", "space_group": "Cmcm", "property": "point defect", "of": {"defect": "N on Se's site"}, "method": {"name": "r²SCAN+rVV10 supercell at one k-point, searched from several starting structures in PBEsol, corrected for its size, and set against HSE06's band edges", "program": "VASP 6.6.1, with our DFT code for the band edges and the permittivity, and pydefect 0.10.1 for the correction", "known_error": "Twenty-four acceptors' levels were 0.26 eV from measured ones on average, and mostly too deep, and localised holes were up to 0.8 eV too deep; formation energies were 0.5 eV off for Schottky and Frenkel pairs, nearly all in halides, and a like calculation of neutral oxygen vacancies was 0.8 eV off."}, "notes": ["Charges from +1 to −1 were calculated, in a supercell of 48 atoms whose images lie 9.6 Å apart. There, at one mean-value k-point, away from Γ, VASP relaxed nine defect structures with PBEsol, and then, with r²SCAN+rVV10, the best at each charge that the defect held. A relaxation stops, often at its first step in the second functional, once it is predicted to gain under 4 meV more in the first or 8 meV in the second, and that gain is counted. One that runs out of steps may have up to 50 meV left. The size correction (after Kumagai and Oba) uses a static permittivity of 12.4 to 15.5 by axis.", "N₂ is taken as no richer than at 1000 K and 1 bar, and all else is at 0 K.", "The remaining notes are on the crystal's structure and ground state.", "r²SCAN+rVV10 puts Cu's and Ag's filled d levels too high, so such a compound's gap is typically 0.6 to 1.1 eV too narrow, and can close."], "caution": "Some of these results are doubtful; see the notes after them.", "structure": {"cell": {"a": 4.343, "b": 14.02, "c": 10.804}, "sites": [["Ag", "4c", 0, 0.4732, 0.25], ["Ba", "4c", 0, 0.7399, 0.25], ["La", "4a", 0, 0, 0], ["Se", "8f", 0, 0.3567, 0.0588], ["S", "4c", 0, 0.0755, 0.25]], "relaxed_in": "r²SCAN+rVV10", "starting_structure": "a calculated one from the Open Quantum Materials Database"}, "values": {"host_band_gap_eV": 2.31, "stable_charges": [0, -1], "further_charges_may_be_stable": true, "transition_levels": [{"charges": "0/-1", "above_valence_band_eV": 0.7, "below_conduction_band_eV": 1.61, "kind": "hole localised at the defect"}], "formation_energy_with_fermi_level_at_valence_band_top_eV": {"+1": 4.25, "0": 3.95, "-1": 4.65}, "formation_energy_with_fermi_level_in_mid_gap_eV": 3.5, "growth_for_these_energies": {"favours_the_defect": "most", "chemical_potentials_from_elements_at_0_K_eV": {"N": -1.03, "Se": -0.88}, "in_equilibrium_with": ["elemental Ag", "N₂ gas at 1000 K and 1 bar", "solid BaLaAgSe₃ (structure by analogy)", "solid BaSe from the Materials Project", "solid La₂S₃ from the Materials Project"]}, "unpaired_electrons": {"0": 1, "-1": 0}, "capture_of_a_carrier": {"charge_before": 0, "captures": "electron", "zero_phonon_line_eV": 1.61, "relaxation_energy_eV": 0.44, "mean_phonon_energy_meV": 27, "huang_rhys_factor": 16.0, "classical_barrier_to_nonradiative_capture_eV": 0.79, "emission_peak_if_radiative_eV": 1.17, "emission_width_at_300_K_eV": 0.37}}, "ground_state": {"method": "r²SCAN+rVV10", "program": "our DFT code", "energy_above_hull_meV_per_atom": 0, "magnetic_order": "none"}, "notes_on_the_results": {"notes": ["Aligned by the mean electrostatic potential, HSE06's valence-band top lies 0.33 eV below r²SCAN+rVV10's, and its conduction-band bottom 0.12 eV above r²SCAN+rVV10's, whose gap is 1.86 eV with the supercell's settings. Unless it is said below, a deep level stays put while those edges move, so its depth changes by that edge's shift.", "At the level (0/−1) the hole is localised on a single N (one with 1 Ag and 2 La neighbours). Its energy is taken from the orbital that it empties, in the distorted cell with that orbital filled, since r²SCAN would spread it out, and moves with the valence-band top from r²SCAN to HSE06. It isn't known whether the defect can turn positive, since no starting structure put a second hole into the first one's distortion.", "At a charge of −1, it has 1 Ag at 2.22 Å and 2 La at 2.24 Å, where Se had 1 Ag at 2.63 Å, 2 La at 3.03 Å and 3 Ba at 3.41 to 3.60 Å (of which 3 Ba are now 3.84 to 3.91 Å away), and lies 0.8 Å off the site. At a charge of 0 the defect has the localised hole. 48% of its orbital is on one N, with 16% on one La and 13% on one Ag nearby. The N's bond to Ag, of 2.22 Å, shortens by 0.05 Å, and its 2 bonds to La, of 2.24 Å, lengthen by between 0.04 and 0.17 Å.", "At a charge of 0 the defect can capture an electron from the conduction-band bottom, which frees 1.61 eV. The atoms then move, by 3.5 amu^½ Å in mass-weighted distance, and give 0.44 eV to phonons, so the emission peaks at 1.17 eV. Of that relaxation, 0.16 eV is the correction for the cell's size, mostly for the ions' polarisation beyond it. The motion and its forces are only those within the cell. By the forces that set off that motion, the phonons' mean energy is 27 meV, and so the Huang–Rhys factor is 16. That makes the band 0.26 eV wide at half its height in the cold, and 0.37 eV at 300 K. The two states' parabolas cross 0.79 eV up, which is the classical barrier to capture without light. Any error in HSE06's gap passes into these energies. Stiff modes rule the phonons' mean energy, so the Huang–Rhys factor is a lower bound. In our tests in GaN, this method's emission peaks were 0.15 to 0.9 eV too low.", "Much of the conduction-band bottom lies on La, whose 4f levels r²SCAN+rVV10 misplaces, so the defect's levels are less sure than usual.", "At a charge of +1, where it isn't stable, the last carriers may be the band's own, which only so small a cell holds near the defect. Only the nearest neighbours are listed, so longer bonds may be left out."]}, "run_times": {"this_property": ["Our DFT code, r²SCAN single point, 2 runs (12 atoms): 12 s (48 k-points) and 18 s (144 k-points) on 4 vCPUs (AMD EPYC).", "Our DFT code, r²SCAN single point with band energies (12 atoms, 48 k-points, bands at 52 k-points): 10 s on 16 vCPUs (AMD EPYC).", "Our DFT code, r²SCAN single point with band energies, 2 runs (12 atoms, 48 k-points): 13 s (bands at 16 k-points) and 14 s (bands at 8 k-points) on 4 vCPUs (AMD EPYC).", "Our DFT code, HSE06 single point with band energies (12 atoms, 48 k-points, bands at 2 k-points): 4.6 min on 16 vCPUs (Intel Xeon).", "Our DFT code, r²SCAN single point with band energies (12 atoms, 81 k-points, bands at 4 k-points): 21 s on 4 vCPUs (Intel Xeon).", "Our DFT code, r²SCAN DFPT Γ-point phonons, permittivity and Born charges with their ground state (12 atoms, 48 k-points, further k-points of its own for the field's response): 55 s on 16 vCPUs (AMD EPYC).", "pydefect, finite-size charge corrections, 13 runs: 2 to 4 s each on 4 vCPUs, summing to 33 s.", "Its runs, timed or not, include those on the perfect crystal, and any on an element, but not those behind its hull of competing phases."]}}